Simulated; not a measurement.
{"title": "Diffusion of Pd through TaC, by C vacancies", "series": ["Guests in TaC, on the C site", "Pd in conducting carbides, on a non-metal's site"], "method": "Plane-wave PAW DFT in our DFT code, in a neutral periodic cell of the ideal crystal, of fixed size, at 0 K, with no zero-point energy or spin–orbit coupling. The learned potential PET-OMat-S 1.0 proposed starting structures, and gives none of the values. r²SCAN relaxed them with quicker settings: a 2×2×2 k-mesh, a smearing of 0.2 eV, coarser grids, larger cores for a host's late metals, and plane waves that fade out around 390 eV. r²SCAN's energies are single points at those structures, on a 5×5×5 mesh (interpolated from a coarser one) with that cutoff at 390 eV and a search for lower electronic and magnetic states, and are extrapolated from a smearing of 0.1 eV to none. PBEsol, RPBE and optB86b-vdW gave single points on the coarse mesh, with spin only where r²SCAN has moments and with those structures stretched to each one's own lattice, and take r²SCAN's correction for the mesh. Tantalum has 13 valence electrons.", "search": "The potential found 8 forms and tried 83 paths between them. r²SCAN then made 9 relaxations, screened the saddles that could matter by single points, and made 3 climbing-image elastic bands, from bent starts. No saddle's vibrations were calculated. The search allows one vacancy, within 5.7 Å of the guest, and at most one host atom on a wrong site, so it leaves out clusters of vacancies. This is diffusion through the perfect lattice, while in a real film grain boundaries are often much faster.", "definitions": "The migration barrier is the highest saddle of the lowest path found on which the guest can travel without end, over the defect's lowest form. The pair has to travel as a whole, so the vacancy must also get round the guest, or leave it and come back. A binding energy is positive where the two attract. The activation energies are the highest saddle over the lone guest on its site, with and without the cost of making the vacancy, and hold at low temperature while few guests are paired. But where a vacancy costs less than the binding energy, most guests on these sites are paired in equilibrium, so the one with equilibrium vacancies counts from the pair, and equals the migration barrier. Clusters aren't allowed for. A guest that prefers another sort of site has to pay that difference too. A removed host atom goes to a reservoir at either of two limits. Each is where the host meets that pure element (body-centred cubic Ta; diamond) or, if that comes first, where the other element's vacancies cost nothing. Each method has its own limits, which are named as in r²SCAN. These are outer bounds, which ignore antisites, the host's other compounds and any that the guest would form. A relaxation volume is by how much the defect would swell a free crystal, and directions are on the conventional cell's three axes.", "known_errors": "Against measurements, the main method's activation energies with equilibrium vacancies, taken at a pure element's chemical potential or midway between the two and not at these records' narrower limits, were 51% off on average (2.25 eV, and at worst 101% too high, for Mo in MoSi₂) for 10 cases in TiC, ZrC, NbC, NiAl, MoSi₂, TiSi₂, CoSi₂ and TiN, and 9 were too high. That misses our mark for the values. The other functionals erred alike. The cell's size and the search's limits explain a part. The rest, which wasn't tested, is probably that real samples are off stoichiometry, and diffuse by clusters of defects or along boundaries. So diffusion in a real film may be many decades faster. The barrier wasn't checked apart from the other terms. In tests, a final mesh 1.6 times as dense moved 9 barriers by 0.01 eV on average (0.4% of their size, and 0.03 eV at most), and 21 vacancies' formation energies by 0.03 eV on average (1.4% of their size, and 0.13 eV at most). Cells of twice the size moved 14 barriers by 0.09 eV on average (3.0% of their size, and 0.39 eV at most), and 12 vacancies' formation energies by 0.07 eV on average (2.3% of their size, and 0.29 eV at most). VASP in our DFT code's place moved 7 barriers by 0.01 eV on average (0.3% of their size, and 0.02 eV at most), and 4 vacancies' formation energies by 0.01 eV on average (0.3% of their size, and 0.02 eV at most). The search can miss a lower path or form. Of 53 routes that a test searched again, twice as hard and with other potentials, 4 ended with a saddle or a resting form over 0.1 eV lower, and 2 with one that much higher, by up to 23% of the barrier. Binding energies are less sure in proportion. The denser mesh moved 7 of them by 0.03 eV on average (9% of their size, and 0.06 eV at most), and the larger cells moved 10 by 0.04 eV (10%, and 0.14 eV at most).", "host": {"name": "TaC", "structure": "rock salt", "space_group": "Fm-3m (225)", "r²SCAN lattice constants, Å": [4.462, 4.462, 4.462], "r²SCAN bulk modulus, GPa": 336, "supercell": "128 sites, at least 12.62 Å from their images", "formation energy, eV per atom": {"r²SCAN": -0.74, "PBEsol": -0.68, "RPBE": -0.65, "optB86b-vdW": -0.7}, "r²SCAN mean Bader charges, e": {"Ta": 2.01, "C": -2.01}, "r²SCAN chemical potentials, in eV from the pure elements'": {"Ta-rich (where C vacancies cost nothing)": {"Ta": -0.85, "C": -0.63}, "C-rich": {"Ta": -1.48, "C": 0.0}}}, "values": {"migration barrier, eV": {"r²SCAN": 3.32, "PBEsol": 3.2, "RPBE": 3.07, "optB86b-vdW": 3.27}, "vacancy's formation energy, eV": {"against pure C": {"r²SCAN": 0.63, "PBEsol": 0.43, "RPBE": 0.42, "optB86b-vdW": 0.6}, "Ta-rich (where C vacancies cost nothing)": {"r²SCAN": 0.0, "PBEsol": 0.0, "RPBE": 0.0, "optB86b-vdW": 0.0}, "C-rich": {"r²SCAN": 0.63, "PBEsol": 0.43, "RPBE": 0.42, "optB86b-vdW": 0.6}}, "activation energy with equilibrium vacancies, eV": {"Ta-rich (where C vacancies cost nothing)": {"r²SCAN": 3.32, "PBEsol": 3.2, "RPBE": 3.07, "optB86b-vdW": 3.27}, "C-rich": {"r²SCAN": 3.84, "PBEsol": 3.51, "RPBE": 3.35, "optB86b-vdW": 3.74}}, "binding energy of the lowest pair, eV": {"r²SCAN": 0.11, "PBEsol": 0.12, "RPBE": 0.14, "optB86b-vdW": 0.12}, "activation energy at a fixed concentration of vacancies, eV": {"r²SCAN": 3.21, "PBEsol": 3.08, "RPBE": 2.93, "optB86b-vdW": 3.15}, "r²SCAN binding energy of a pair 5.46 Å apart, eV": 0.11, "the path's highest hop that moves the guest": {"in which": "the guest moves 2.99 Å", "its top over the lowest pair, eV": {"r²SCAN": 2.71, "PBEsol": 2.78, "RPBE": 2.57, "optB86b-vdW": 2.81}}, "directions": "That barrier is for travel in all three dimensions.", "agreement": "r²SCAN, PBEsol, RPBE and optB86b-vdW put the migration barrier from 3.07 to 3.32 eV, a spread of 8% of r²SCAN's value."}, "rates": {"about": "Each is log₁₀ of a rate in s⁻¹, as ν exp(−E/kT) with that functional's energy. ν is 11 THz, the frequency in a sine-shaped well of the limiting hop's r²SCAN height, length and mass. That leaves out the entropy and the number of equivalent hops, which can add two or more decades, and an error of 0.1 eV is 0.75 decades at 400 °C.", "one pair's passages over the highest saddle": {"100 °C": {"r²SCAN": -31.8, "PBEsol": -30.2, "RPBE": -28.5, "optB86b-vdW": -31.1}, "400 °C": {"r²SCAN": -11.8, "PBEsol": -10.9, "RPBE": -10.0, "optB86b-vdW": -11.4}, "800 °C": {"r²SCAN": -2.5, "PBEsol": -2.0, "RPBE": -1.4, "optB86b-vdW": -2.3}}}, "the lowest form, in r²SCAN": {"form": "The guest is on a site of C, 0.01 Å from its centre. Empty site: C (5.5 Å from the guest).", "guest's nearest atoms' distances, Å": {"Ta": [2.47, 2.47, 2.48, 2.48, 2.48, 2.48], "C": [3.16, 3.16, 3.16, 3.17, 3.17, 3.17, 3.17, 3.17, 3.17, 3.17, 3.17, 3.17]}, "guest's Bader charge, e": -1.16, "guest's Bader volume, Å³": 16.6, "guest's moment, μB": 0.0, "relaxation volume, Å³": 12.1, "atoms around the guest (x y z from it, Å)": "Ta 0.01 -2.47 -0.01; Ta -2.47 0.01 -0.01; Ta 2.48 0.00 0.00; Ta 0.00 2.48 0.00; Ta 0.02 0.02 -2.48; Ta 0.04 0.04 2.48; C -2.23 -2.23 -0.01; C -2.23 0.01 2.23; C 0.01 -2.23 2.23; C 0.00 -2.24 -2.24; C -2.24 0.00 -2.24; C 2.24 2.24 0.00; C 2.25 -2.23 0.00; C -2.23 2.25 0.00; C 2.24 0.01 2.24; C 0.01 2.24 2.24; C 2.25 0.00 -2.24; C 0.00 2.25 -2.24"}, "the highest saddle, in r²SCAN": {"on a hop in which": "an atom of C moves 3.14 Å", "that atom's nearest atoms' distances, Å": {"Ta": [2.0, 2.02, 2.11, 2.51], "Pd": [2.08], "C": [2.43]}, "guest's nearest atoms' distances, Å": {"C": [2.08], "Ta": [2.45, 2.46, 2.47, 2.47, 2.52, 2.53]}, "guest's Bader charge, e": -0.98, "guest's Bader volume, Å³": 15.6, "guest's moment, μB": 0.0, "relaxation volume, Å³": 17.1, "atoms around the guest (x y z from it, Å)": "C 1.27 1.44 0.80; Ta -2.45 -0.03 0.01; Ta 0.03 -0.02 -2.46; Ta 0.09 -0.01 2.47; Ta 0.01 -2.47 0.00; Ta 2.52 -0.07 0.01; Ta -0.15 2.53 -0.11; C -2.19 0.01 2.24; C -2.22 -0.02 -2.23; C 2.26 0.00 -2.20; C 0.03 -2.21 2.26; C 0.01 2.25 -2.22; C -2.22 -2.25 0.01; C 0.02 -2.25 -2.23; C -2.26 2.25 0.00; C 2.27 -2.25 0.01; C 2.34 -0.10 2.34"}, "path": {"about": "Energies here are r²SCAN's with the quicker settings, over form A, which is the lowest with the final ones. These hops can be repeated without end, and each round advances the guest by 1.58 Å along [1 1 0] on average.", "forms": {"A": {"energy, eV": 0.0, "form": "The guest is on a site of C, 0.01 Å from its centre. Empty site: C (5.5 Å from the guest)."}, "B": {"energy, eV": 0.4, "form": "The guest is on a site of C, 0.08 Å from its centre. Empty site: C (3.1 Å from the guest)."}}, "hops": [{"from": "B", "to": "B", "in which": "an atom of C moves 3.14 Å", "top, eV": 3.4}, {"from": "B", "to": "B", "in which": "the guest moves 2.99 Å", "top, eV": 2.73}]}, "run_times": ["r²SCAN relaxation of the perfect supercell, in our DFT code (128 atoms): 65 s on 16 vCPUs (AMD EPYC).", "r²SCAN single points at the full cutoff, on the fine mesh with a search for lower electronic states, and on the coarse mesh, in our DFT code, 2 runs (127 to 128 atoms): 639 to 843 s each on 16 vCPUs (AMD EPYC).", "single points in PBEsol, RPBE, optB86b-vdW, in our DFT code, 2 runs (127 to 128 atoms): 100 s each on 8 vCPUs (AMD EPYC).", "relaxations of a reference crystal or molecule in each functional, in our DFT code, 8 runs (1 to 8 atoms): 4 to 12 s each on 8 vCPUs (AMD EPYC, Intel Xeon).", "a search for forms and paths with the learned potential PET-OMat-S 1.0, which only proposes structures (127 atoms): 1,541 s on 8 vCPUs (AMD EPYC).", "a stretch of the search for the lowest path, which is many r²SCAN relaxations and elastic bands, in our DFT code (127 atoms): 84 s on one H100.", "r²SCAN single points at the full cutoff, on the fine mesh with a search for lower electronic states, and on the coarse mesh, in our DFT code, 5 runs (127 to 128 atoms): 27 to 37 s each on one H100.", "single points in PBEsol, RPBE, optB86b-vdW, in our DFT code, 2 runs (127 to 128 atoms): 13 to 30 s each on one H100.", "a search for single sites' forms with the learned potential PET-OMat-S 1.0, which only proposes structures, 2 runs (127 to 128 atoms): 60 to 240 s each on 4 vCPUs (Intel Xeon).", "r²SCAN relaxations of one site, in our DFT code, 2 runs (127 to 128 atoms): 63 to 82 s each on 8 vCPUs (AMD EPYC)."]}